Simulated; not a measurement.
{"formula": "K2MgU2Te6", "space_group": "C2/m", "property": "Bader charges", "method": {"name": "r²SCAN+rVV10, with Bader's analysis of the density", "program": "our DFT code", "known_error": "In our tests on over 100 crystals, our DFT code's and VASP's mean charges of an element differed by 0.01 e in the median, and by about 0.3 e at most, in perchlorates, where our DFT code's match a calculation with all the electrons."}, "notes": ["A Bader charge is not an oxidation state: in a salt it's usually smaller, and in an alloy it also counts how the atoms share the space.", "Our own script averages the atoms' charges, and gives any maximum of the density on a bond between two like atoms of a non-metal or metalloid to those atoms.", "Electrons between the atoms, as in an electride, count as an atom's unless the density has a maximum there.", "The values leave out spin–orbit coupling.", "The remaining notes are on the crystal's structure and ground state.", "A partly filled 5f shell has several states in r²SCAN, and a calculation can end in one that is up to 0.1 eV per atom above the lowest, with another gap and another ranking of the magnetic orders.", "The ground state's moments on uranium are the spins alone, without the orbital moments that spin–orbit coupling brings. The real moments on uranium, and their order, may be quite different, or they may vanish.", "DFT can miss strong correlation in the 5f bands of uranium, so the real states at the Fermi level may be quite different.", "r²SCAN+rVV10 can give a metal moments that are too large, or that the real one lacks, and can choose the wrong order."], "caution": "The crystal's structure or ground state is in some doubt; see the notes after the results.", "values": {"mean_charges_e": {"K": 0.8, "Mg": 1.65, "U": 1.77, "Te": -1.13}, "mean_basin_volumes_Å3": {"K": 23.0, "Mg": 7.2, "U": 22.7, "Te": 50.4}}, "structure": {"cell": {"a": 7.562, "b": 13.107, "c": 8.629, "beta": 107.1}, "sites": [["K", "4g", 0, 0.1678, 0], ["Mg", "2c", 0, 0, 0.5], ["U", "4h", 0, 0.3325, 0.5], ["Te", "4i", 0.2646, 0, 0.2902], ["Te", "8j", 0.2366, 0.1634, 0.708]], "relaxed_in": "r²SCAN+rVV10", "starting_structure": "a calculated one from the Alexandria database"}, "ground_state": {"method": "r²SCAN+rVV10", "program": "our DFT code", "energy_above_hull_meV_per_atom": 44, "magnetic_order": "ferromagnetic", "kind_of_order_is_decided_in_this_method": false}, "notes_on_the_results": {"notes": ["The remaining notes are on the crystal's structure and ground state.", "The magnetic order is undecided, since the states that were compared may fill their orbitals differently.", "The ground state's bands, in r²SCAN+rVV10, touch or overlap only slightly, and that functional can close a real gap.", "Spin–orbit coupling takes the ground state's density of states at the Fermi level from 0.15 to 0.20 per eV per atom."]}, "run_times": {"this_property": ["Our DFT code, r²SCAN+rVV10 single point with Bader charges (11 atoms, 100 k-points, spin-polarised): 2.5 min on 16 vCPUs (Intel Xeon)."]}}